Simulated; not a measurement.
{"formula": "Hf2TiNi2", "space_group": "P4/mbm", "property": "Bader charges", "method": {"name": "r²SCAN, with Bader's analysis of the density", "program": "our DFT code", "known_error": "In our tests on over 100 crystals, our DFT code's and VASP's mean charges of an element differed by 0.01 e in the median, and by about 0.3 e at most, in perchlorates, where our DFT code's match a calculation with all the electrons."}, "notes": ["A Bader charge is not an oxidation state: in a salt it's usually smaller, and in an alloy it also counts how the atoms share the space.", "Our own script averages the atoms' charges, and gives any maximum of the density on a bond between two like atoms of a non-metal or metalloid to those atoms.", "Electrons between the atoms, as in an electride, count as an atom's unless the density has a maximum there.", "The values leave out spin–orbit coupling."], "values": {"mean_charges_e": {"Hf": 1.31, "Ti": 0.83, "Ni": -1.73}, "mean_basin_volumes_Å3": {"Hf": 14.9, "Ti": 14.2, "Ni": 18.7}}, "structure": {"cell": {"a": 7.148, "c": 3.191}, "sites": [["Hf", "4g", 0.1695, 0.6695, 0], ["Ti", "2b", 0, 0, 0.5], ["Ni", "4h", 0.3734, 0.8734, 0.5]], "relaxed_in": "r²SCAN", "starting_structure": "a calculated one from the Alexandria database"}, "ground_state": {"method": "r²SCAN", "program": "our DFT code", "energy_above_hull_meV_per_atom": 73, "magnetic_order": "none"}, "run_times": {"this_property": ["Our DFT code, r²SCAN single point with Bader charges (10 atoms, 550 k-points): 54 s on 4 vCPUs (Intel Xeon)."]}}